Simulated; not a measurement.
{"formula": "Ca2ScOsO6", "space_group": "P2_1/c", "property": "band gap and magnetic moments under pressure", "method": {"name": "r²SCAN, from cells of slightly less and more volume with the shape and atoms relaxed, at 0 K", "program": "dft", "known_error": "In our tests of r²SCAN on nine mostly stiff crystals without moments, the gap's dE/d ln V was on average 1.0 eV from the measured one and its dE/dP 7 meV per GPa, though a soft crystal's error per GPa can be many times that, and those tests say nothing of a magnet's slopes."}, "notes": ["The slopes leave out spin–orbit coupling, which can change them.", "The remaining notes are on the crystal's structure and ground state.", "With spin–orbit coupling a gap in r²SCAN is usually too narrow, so it needn't be nearer the real one than the gap without.", "The magnetic orders were compared without spin–orbit coupling, which is strong on Os, and can change which is lowest.", "r²SCAN can choose the wrong magnetic order, or give one to a crystal that really has none."], "caution": "Some of these results are doubtful; see the notes after them.", "structure": {"cell": {"a": 5.449, "b": 5.615, "c": 9.495, "beta": 124.85}, "sites": [["Ca", "4e", 0.2627, 0.0529, 0.7497], ["Sc", "2a", 0, 0, 0], ["Os", "2d", 0.5, 0, 0.5], ["O", "4e", 0.1652, 0.0299, 0.2581], ["O", "4e", 0.2573, 0.6963, 0.0476], ["O", "4e", 0.3579, 0.2118, 0.0501]], "relaxed_in": "r²SCAN", "starting_structure": "a calculated one from the Materials Project"}, "values": {"gap_slope_with_pressure_meV_per_GPa": -4.9, "gap_slope_with_log_volume_eV": 0.84, "least_direct_gap_slope_with_log_volume_eV": 0.84, "log_moment_slope_with_log_volume": 0.11, "hydrostatic_bulk_modulus_GPa": 172}, "ground_state": {"method": "r²SCAN", "program": "dft", "energy_above_hull_meV_per_atom": 0, "band_gap_eV": 0.89, "band_gap_with_spin_orbit_eV": 0.77, "magnetic_order": "antiferromagnetic"}, "notes_on_the_results": {"notes": ["With 2% less and more volume (steps of 0.02 in ln V), and the shape and atoms relaxed, in the same magnetic order, the pressure changes by +3.59 and −3.30 GPa, which is a bulk modulus of 172 GPa. Each 1% of volume changes a by 0.36%, b by 0.29% and c by 0.35%, and the angles too.", "The r²SCAN gap changes by −17 meV when squeezed and by +16 meV when stretched, so dE/d ln V is 0.84 eV and dE/dP is −4.9 meV per GPa.", "The least direct gap changes by −18 meV when squeezed and by +16 meV when stretched, so its dE/d ln V is 0.84 eV and its dE/dP is −4.9 meV per GPa.", "The integral of the spin density's size, which is 0.30 μB per atom, changes by −0.22% when squeezed and by +0.22% when stretched, so d ln m/d ln V is 0.11.", "A slope of under 1 eV in the volume is within the method's error, so even its sign is unsure.", "The remaining notes are on the crystal's structure and ground state.", "Without a U, the gap in r²SCAN of a compound with moments on an open d shell can be several times too narrow."]}, "run_times": {"this_property": ["r²SCAN relaxation in a fixed cell, 7 runs (20 atoms, 168 k-points, spin-polarised): from 35 s (2 steps) to 66 s (4 steps) on 16 vCPUs (AMD EPYC), summing to 6.0 min.", "r²SCAN single point with band energies, 3 runs (20 atoms, 168 k-points, spin-polarised): from 24 s (bands at 64 k-points) to 48 s (bands at 102 k-points) on 16 vCPUs (AMD EPYC), summing to 1.9 min.", "Together these used 2.1 vCPU-hours."]}}